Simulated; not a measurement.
{"formula": "ZnGeAs2", "space_group": "I-42d", "property": "the elastic constants, and the bulk, shear and Young's moduli", "method": {"name": "small strains, starting from the crystal as relaxed in vdW-DF3-opt2", "program": "VASP 6.6.1", "run_in": "vdW-DF3-opt2", "as_run": ["VASP strained the relaxed crystal, in vdW-DF3-opt2."], "in_general": "The cell is strained slightly along each independent direction, its atoms are relaxed, and the elastic constants are read from the stresses, in the ground state's own method and magnetic order. The moduli are Hill's means for a dense polycrystal at 0 K. They say how a perfect crystal gives at first, and nothing of when it yields or breaks. Our DFT code, VASP or ABINIT gives the forces and stresses, and our own scripts fit the constants to them. Outside our DFT code they also relax the atoms, and they correct VASP's stress for its cutoff."}, "notes": ["VASP strained the relaxed crystal, in vdW-DF3-opt2."], "structure": {"cell": {"a": 5.704, "c": 11.276}, "sites": [["Zn", "4a", 0, 0, 0], ["Ge", "4b", 0, 0, 0.5], ["As", "8d", 0.2492, 0.25, 0.125]], "relaxed_in": "vdW-DF3-opt2", "starting_structure": "a measured one from the Crystallography Open Database"}, "values": {"bulk_modulus_in_GPa": 63, "shear_modulus_in_GPa": 38, "Young's_modulus_in_GPa": 95}, "notes_on_the_results": {"notes": ["Elastic constants in GPa (atoms relaxed under strains of about 2%, x along a and y in the plane of a and b): C₁₁ = 96.8, C₁₂ = 45.1, C₁₃ = 45.7, C₃₃ = 96.3, C₄₄ = 49.7, C₆₆ = 48.8.", "A polycrystal, by Hill's mean: bulk modulus 62.5 GPa, shear modulus 37.9 GPa, Young's modulus 94.6 GPa, Poisson's ratio 0.25."]}, "run_times": {"this_calculation": ["The learned potential PET-OMat, finite-difference Hessian to precondition DFT's relaxation, 4 runs (8 atoms): 8 to 10 s each on 4 vCPUs (Intel Xeon), summing to 37 s.", "VASP, vdW-DF3-opt2 relaxation in a fixed cell for the elastic constants, 4 runs (8 atoms, 12×12×12 k-mesh, 3 steps): 12 to 47 min each on 16 vCPUs (AMD EPYC), summing to 1.8 h.", "Together these used 29 vCPU-hours."]}}